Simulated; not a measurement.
{"step": "H in a bond of the channel → H on the interface's O, in a cell of charge +1", "site": "one of the stack's own O atoms", "place": "0.7 Å into the amorphous SiO₂ from interface 1, Si(110) under SiO₂", "stack": "SiO₂ on Si(110)", "series": ["a proton that crosses the interface in a stack of SiO₂ on Si(110)"], "model": "The clean cell has 231 atoms and is 10.9 × 11.5 Å in the plane. It repeats 19 Å of Si and 12 Å of amorphous SiO₂, with no vacuum. In the plane the Si has r²SCAN's lattice constant (a = 5.444 Å). The film is one small, fully bonded network of about 2.3 g/cm³, which stands in for the glass. The channel's atoms with one, two and three bonds to O number 10, 1 and 0 at interface 1, and 10, 0 and 0 at interface 2. The cell is one of 48 networks that were annealed by switching bonds under a model of springs, with six H atoms on chosen sorts of site. The learned potential PET-MAD relaxed the lowest, and r²SCAN chose among eight for a low energy, a clean gap, a small field in the channel and a usual density. The cell was aged until 47 anneals and pushes with PET-MAD proposed nothing that r²SCAN put 0.01 eV lower. r²SCAN then relaxed its atoms and its period. A real interface has many local structures, and this is only one.", "method": "Plane-wave PAW DFT in our DFT code, with waves that fade out about a cutoff of 510 eV and end at 561, the one k-point (¼, ¼, ¼) and 0.01 eV of Gaussian smearing. A model of springs sketched routes for this step, with its possible partners and the sides from which they meet. A learned potential followed those, and proposed 3 routes. The meta-GGA r²SCAN took a single point at each one's top, and relaxed the ends of each, with all atoms free in a fixed lattice. It ran a climbing-image nudged elastic band of five inner images on 1 of them. The screened hybrid HSE06 then relaxed that route's ends and band again. The values in the double range-separated hybrid HISS are single points on HSE06's structures. A charge's periodic images are removed by this study's own solution of Komsa and Pasquarello's model for layered dielectrics. A band edge is the bulk's in the same functional, lined up by the potential in its layer. Every functional's start, top and end were solved with a search for lower electronic states. This is one step at one site of one model, and another mechanism can be lower. The energies have no vibrations, tunnelling or temperature.", "known_errors": "Against 10 measured activation energies of H₂'s reaction with dangling bonds and of the H's loss, with zero-point terms, HSE06 was 0.35 eV off on average (16% of their size). That missed our marks, but beat predicting no change between like cases. The others' mean misses were: HISS 0.36 eV (17%), r²SCAN 0.39 eV (18%). At the Si and Ge of a channel, its barriers counted from H₂ in the gas were on average 0.33 eV too low (21%), and its energies to free an H atom 0.48 eV too high (18%). Some of the measured barriers count from H₂ dissolved in the oxide, which could move that first error by 0.1 eV (6%) either way. Those are all in Si, SiGe, SiC or SiO₂, and no other material's, passivant's or step's energy was checked. In 162 cases drawn at random, a wider search from another seed found a top over 0.1 eV lower in r²SCAN for 11, by up to 1.05 eV (65% of its barrier). In 124 cases, VASP's r²SCAN barrier on the same structures differed by 0.01 eV on average (0.9%).", "notes": ["In r²SCAN another route's start, with the reactants placed otherwise, lies 0.19 eV under this one's, so the barrier from there is that much higher."], "conventions": "The reaction energy is the end's less the start's. Each is this route's own local minimum, with the reactants or the products side by side, and their lowest form can lie well under it. Atoms keep their numbers in the clean stack, but for added ones and the site's own H, which follow those, and z runs across the layers. Each near atom is given in one periodic image, so a bond may cross the cell's edge. An IAO charge is an atom's charge in our DFT code's intrinsic atomic orbitals. This thin cell's gap is wider than the bulk's, so it can hold a carrier on atoms that it would leave in a thick layer.", "bonds_in_HSE06": {"broken": ["Si114–H232", "Si116–H232"], "formed": ["Si114–Si116", "O176–H232"]}, "barrier_eV": {"HSE06": 1.37, "HISS": 1.58, "r²SCAN": 1.35}, "reverse_barrier_eV": {"HSE06": 1.48, "HISS": 1.63, "r²SCAN": 1.33}, "reaction_energy_eV": {"HSE06": -0.1, "HISS": -0.05, "r²SCAN": 0.02}, "agreement_of_the_functionals": {"spread_of_the_barrier": "0.23 eV, or 17% of HSE06's barrier", "all_give_the_reaction_energy_one_sign": false}, "paths": {"HSE06": {"distance_along_it_angstrom": [0.0, 0.78, 1.54, 2.33, 3.17, 3.76, 4.65], "uncorrected_energy_eV": [0.0, 0.08, 0.38, 1.37, 0.08, -0.06, -0.13], "lengths_angstrom": {"Si114–Si116": [3.0, 3.07, 2.85, 2.49, 2.35, 2.34, 2.34], "Si114–H232": [1.59, 1.56, 1.54, 1.8, 2.57, 2.96, 3.42], "Si116–H232": [1.57, 1.57, 1.62, 1.75, 2.29, 2.42, 2.46], "O176–H232": [2.52, 2.36, 2.03, 1.34, 0.97, 0.98, 0.99]}}, "r²SCAN": {"distance_along_it_angstrom": [0.0, 0.77, 1.54, 2.35, 3.15, 3.84, 4.61], "uncorrected_energy_eV": [0.0, 0.08, 0.4, 1.35, 0.22, 0.07, 0.0], "lengths_angstrom": {"Si114–Si116": [3.01, 3.07, 2.83, 2.46, 2.35, 2.33, 2.33], "Si114–H232": [1.59, 1.56, 1.54, 1.8, 2.57, 3.06, 3.43], "Si116–H232": [1.57, 1.57, 1.63, 1.78, 2.31, 2.43, 2.47], "O176–H232": [2.52, 2.36, 2.03, 1.34, 0.98, 0.98, 1.0]}}}, "hydrogen's_vibrations_in_r²SCAN": {"moving_atoms_with_all_others_held": ["H232"], "harmonic_modes_per_cm": {"start": [543, 924, 2084], "top": ["1261i", 771, 1326], "end": [683, 1223, 3026]}, "zero_point_energy_to_add_eV": {"barrier": {"H": -0.09, "D": -0.064}, "reverse_barrier": {"H": -0.176, "D": -0.124}, "reaction_energy": {"H": 0.086, "D": 0.061}}}, "rates": {"about": "Estimates as (kT/h) exp(−barrier/kT), with any zero-point term above, and with no entropy or tunnelling. They are for atoms that already lie as at that end, so the supply of a reactant isn't in them. A barrier under 0.15 eV has none, nor has a path with no top between its ends, or an end that is held or that lies over a dip. The isotope ratio is from the harmonic partition functions of the modes above. An error of 0.1 eV is a factor of 18 at 125 °C, and of 6 at 400 °C.", "forward at 125 °C": {"log10_per_second": {"HSE06": -3.3, "HISS": -5.9, "r²SCAN": -3.0}, "spread_in_decades": 2.9, "rate_over_that_with_D_for_every_moving_H": 2.4}, "forward at 400 °C": {"log10_per_second": {"HSE06": 3.6, "HISS": 2.0, "r²SCAN": 3.7}, "spread_in_decades": 1.7, "rate_over_that_with_D_for_every_moving_H": 1.8}, "reverse at 125 °C": {"log10_per_second": {"HSE06": -3.6, "HISS": -5.5, "r²SCAN": -1.7}, "spread_in_decades": 3.8, "rate_over_that_with_D_for_every_moving_H": 4.6}, "reverse at 400 °C": {"log10_per_second": {"HSE06": 3.4, "HISS": 2.3, "r²SCAN": 4.5}, "spread_in_decades": 2.2, "rate_over_that_with_D_for_every_moving_H": 2.5}}, "electrons_in_HSE06": {"gap of Si, eV": 1.13, "start": {"iao_charges": {"H232": -0.15, "Si114": 0.77, "Si116": 0.74, "O176": -0.88}}, "top": {"iao_charges": {"H232": 0.26, "Si114": 0.49, "Si116": 0.49, "O176": -0.82}, "localised orbitals over the valence edge of Si": [{"eV": 1.05, "spin": "both", "filling": 0.0, "largest_shares": {"Si116": 0.18, "H232": 0.13, "Si114": 0.07, "Si103": 0.06}}]}, "end": {"iao_charges": {"H232": 0.42, "Si114": 0.54, "Si116": 0.32, "O176": -0.73}}}, "ends_in_HSE06": {"start": [{"atom": "H232", "bonds_angstrom": {"Si116": 1.573, "Si114": 1.592}, "bond_angles_degrees": [142.9]}, {"atom": "Si114", "bonds_angstrom": {"H232": 1.592, "O226": 1.612, "Si120": 2.325, "Si103": 2.327}, "bond_angles_degrees": [86.6, 98.7, 111.7, 116.7, 117.7, 120.7]}, {"atom": "Si116", "bonds_angstrom": {"H232": 1.573, "O176": 1.63, "Si115": 2.395, "Si108": 2.413}, "bond_angles_degrees": [94.3, 94.9, 104.0, 114.2, 119.3, 120.9]}, {"atom": "O176", "bonds_angstrom": {"Si116": 1.63, "Si142": 1.641}, "bond_angles_degrees": [136.1]}], "end": [{"atom": "H232", "bonds_angstrom": {"O176": 0.991}}, {"atom": "Si114", "bonds_angstrom": {"O226": 1.638, "Si116": 2.336, "Si103": 2.343, "Si120": 2.352}, "bond_angles_degrees": [106.0, 106.3, 108.1, 110.3, 112.6, 113.3]}, {"atom": "Si116", "bonds_angstrom": {"O176": 1.887, "Si114": 2.336, "Si108": 2.406, "Si115": 2.426}, "bond_angles_degrees": [97.4, 108.9, 109.3, 110.3, 113.7, 116.5]}, {"atom": "O176", "bonds_angstrom": {"H232": 0.991, "Si142": 1.723, "Si116": 1.887}, "bond_angles_degrees": [113.5, 114.8, 131.7]}]}, "near_atoms_in_HSE06_angstrom": {"start": {"H232": [-1.01, 0.61, -1.26], "O176": [0.62, 1.04, 0.61], "Si116": [0.09, 1.64, -0.81], "Si114": [-1.5, -0.89, -1.08], "O226": [-2.25, -0.74, 0.33], "O179": [1.0, -2.45, 0.41], "Si120": [0.16, -2.52, -0.99], "Si142": [0.7, 1.58, 2.16], "O171": [-0.77, 1.61, 2.83], "O205": [3.21, -1.08, 0.14], "Si108": [1.41, 1.42, -2.82], "O175": [1.61, 0.61, 3.09], "Si137": [2.59, -2.46, 0.74], "Si115": [-1.4, 3.52, -0.82], "O207": [1.24, 3.09, 2.05], "Si157": [-3.48, -1.29, 1.25], "Si103": [-2.75, -0.58, -3.02], "Si117": [4.13, -0.66, -1.16], "O227": [-2.22, 3.78, 0.58], "O166": [2.94, -2.48, 2.28], "Si110": [-1.26, -4.38, -0.99], "O193": [3.12, 3.49, 0.35], "Si155": [2.04, 4.26, 1.27], "O186": [-4.37, -2.27, 0.31], "H123": [4.51, 1.36, 2.0], "Si105": [-4.09, 1.37, -2.8], "Si104": [-2.7, 3.3, -2.8], "Si97": [-3.97, -2.55, -3.05]}, "top, those over 0.1 Å from the start": {"H232": [0.0, 0.0, 0.0], "Si116": [-0.11, 1.48, -0.92], "Si114": [-1.35, -0.67, -0.98], "O226": [-2.33, -0.65, 0.32], "Si103": [-2.62, -0.48, -2.97], "Si97": [-3.88, -2.46, -3.0]}, "end, those over 0.1 Å from the start": {"H232": [1.57, 0.26, 0.47], "O176": [0.87, 0.94, 0.61], "Si116": [-0.13, 1.34, -0.94], "Si114": [-1.37, -0.64, -1.01], "Si120": [0.06, -2.51, -0.97], "Si142": [0.79, 1.57, 2.21], "O171": [-0.71, 1.52, 2.79], "O205": [2.99, -0.95, 0.09], "O175": [1.71, 0.6, 3.09], "Si115": [-1.39, 3.41, -0.8], "Si103": [-2.68, -0.52, -2.95], "O166": [2.95, -2.37, 2.24]}}, "run_times": ["r²SCAN relaxation in our DFT code (231 atoms): 48 s on 16 vCPUs (AMD EPYC).", "r²SCAN single point with a search for lower states in our DFT code, 4 runs (231 to 232 atoms): 91 to 216 s each on 16 vCPUs (AMD EPYC, Intel Xeon).", "sketches of the reaction's routes from a model of springs: 4 s on 2 vCPUs (AMD EPYC).", "searches for saddles and their ends with a learned potential, and not DFT (232 atoms): 15 s on one shared H100.", "r²SCAN single point in our DFT code, 3 runs (232 atoms): 61 to 90 s each on 16 vCPUs (Intel Xeon).", "r²SCAN relaxation of a reaction's end in our DFT code, 6 runs (232 atoms): 88 to 350 s each on 16 vCPUs (Intel Xeon).", "r²SCAN elastic band in our DFT code (232 atoms): 897 s on 16 vCPUs (AMD EPYC).", "HSE06 relaxation in our DFT code (231 atoms): 241 s on 16 vCPUs (AMD EPYC).", "HSE06 single point with a search for lower states in our DFT code (231 atoms): 36 s on one H100.", "HSE06 relaxation of a reaction's end in our DFT code, 2 runs (232 atoms): 164 to 298 s each on 16 vCPUs (AMD EPYC, Intel Xeon).", "HSE06 elastic band in our DFT code (232 atoms): 1,506 s on 32 vCPUs (AMD EPYC).", "HSE06 single point with a search for lower states in our DFT code, 3 runs (232 atoms): 487 to 710 s each on 32 vCPUs (AMD EPYC).", "HISS single point with a search for lower states in our DFT code, 3 runs (232 atoms): 445 to 625 s each on 32 vCPUs (AMD EPYC, Intel Xeon).", "HISS single point with a search for lower states in our DFT code (231 atoms): 59 s on one H100.", "r²SCAN displacements of hydrogen in our DFT code, 3 runs (232 atoms): 159 to 464 s each on 16 vCPUs (Intel Xeon)."]}